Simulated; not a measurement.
{"formula": "K2RaBr6", "space_group": "P-1", "property": "spin–orbit splittings at the band edges", "method": {"name": "r²SCAN with spin–orbit coupling", "program": "dft", "known_error": "In our tests on 11 semiconductors with no atom heavier than tellurium, r²SCAN's split-off energies were typically 5% under the measured ones (in Carrier and Wei, arXiv:cond-mat/0403409), while its gaps are usually too narrow, and its spin splittings have had only one test against measurement (Sakano et al., arXiv:1205.3005)."}, "notes": ["The bands, and so the gap, were made self-consistent with spin–orbit coupling, with no atom moved.", "The crystal has an inversion, which with time reversal keeps every level twofold, so no band's spins are split.", "Coordinates of k are in the reciprocal axes of the conventional cell.", "The remaining notes are on the crystal's structure and ground state.", "Nearly all the compounds of Ra from which the hull is built are copies of like elements' compounds, so a missing competing phase is likelier than usual.", "The gap of a halide in r²SCAN+rVV10 is typically 25 to 35% too narrow, by our tests."], "values": {"r²SCAN_gap_without_the_coupling_eV": 2.33, "r²SCAN_gap_with_the_coupling_eV": 2.29, "valence_top_at": "zone-boundary point k = (0.5, 0, 0)", "conduction_bottom_at": "near k = (−0.02, 0.43, 0.15)", "valence_spin_splitting_meV": 0, "valence_spin_splitting_coefficient_α_eV_Å": 0, "conduction_spin_splitting_meV": 0, "conduction_spin_splitting_coefficient_α_eV_Å": 0}, "structure": {"cell": {"a": 4.745, "b": 8.093, "c": 8.912, "alpha": 69.95, "beta": 82.84, "gamma": 75.86}, "sites": [["K", "2i", 0.2306, 0.6101, 0.7108], ["Ra", "1a", 0, 0, 0], ["Br", "2i", 0.1642, 0.66, 0.3269], ["Br", "2i", 0.304, 0.1009, 0.5504], ["Br", "2i", 0.358, 0.2631, 0.0716]], "relaxed_in": "r²SCAN+rVV10", "starting_structure": "a guess, made by putting other elements into another crystal's structure, with its cell estimated from like compounds, by learned potentials and a fit to DFT's volumes"}, "ground_state": {"method": "r²SCAN+rVV10", "program": "dft", "energy_above_hull_meV_per_atom": 48, "magnetic_order": "none"}, "notes_on_the_results": {"notes": ["Without the coupling, neither edge is a threefold level that lies clear of the other bands, so no split-off energy is given."]}, "run_times": {"this_property": ["r²SCAN single point (9 atoms, 36 k-points): 16 s on 4 vCPUs (Intel Xeon).", "r²SCAN single point (9 atoms, 140 k-points): 13 s on 16 vCPUs (Intel Xeon).", "r²SCAN single point with band energies (9 atoms, 36 k-points, bands at 137 k-points): 24 s on 16 vCPUs (Intel Xeon).", "r²SCAN single point with band energies (9 atoms, 36 k-points, bands at 46 k-points): 27 s on 4 vCPUs (Intel Xeon).", "r²SCAN+SOC single point with band energies (9 atoms, 36 k-points, with a search for the band edges over many further k-points): 6.2 min on 16 vCPUs (Intel Xeon).", "Together these used 1.9 vCPU-hours."]}}